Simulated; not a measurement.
{"formula": "MnNi6Zn", "space_group": "P-6m2", "property": "magnetic ground state among collinear orders", "method": {"name": "r²SCAN", "program": "dft", "known_error": "On metals of V to Ni other than oxides and halides in our tests, it told rightly whether a magnet has a net moment or is an antiferromagnet in 82 of 96, made strong magnets' net moments 14% too large on average, and gave moments to 13 of 22 that have no magnetic order. Its competing phases and elements may have used any of our builds. Put on one zero, their energies agreed within 0.13 meV per atom in nine of ten, but about one magnetic run in fifty ended in another state."}, "notes": ["The moments are spins alone, and a site's is that within a sphere whose radius is about 0.4 of its atom's shortest bond.", "A label such as Ni1 counts that element's sites, in the structure's order.", "Moments that are too large can reverse the polarisation's sign, as they do in iron.", "In our tests r²SCAN made most magnetic metals' net moments too large, a few by over half. A weak moment can be several times too large, and even a large one may not be real."], "caution": "Some of these results are doubtful; see the notes after them.", "structure": {"cell": {"a": 5.028, "c": 4.072}, "sites": [["Mn", "1a", 0, 0, 0], ["Ni", "3j", 0.502, 0.498, 0], ["Ni", "3k", 0.8295, 0.1705, 0.5], ["Zn", "1d", "1/3", "2/3", 0.5]], "relaxed_in": "r²SCAN", "starting_structure": "a calculated one from the Alexandria database"}, "values": {"magnetic_order": "ferromagnetic", "kind_of_order_is_decided_in_this_method": true, "net_moment_μB_per_formula_unit": 7.15, "magnetisation_T": 0.93, "site_moments_μB": {"Mn": 3.56, "Ni1": 0.66, "Ni2": 0.67, "Zn": -0.04}, "spin_polarisation_at_fermi_level_percent": -42, "list_of_orders": [{"order": "parallel spins", "energy_meV_per_magnetic_atom": 0}, {"order": "spins opposed in none of the Mn–Mn pairs at 4.07 Å and 1/3 at 5.03 Å", "energy_meV_per_magnetic_atom": 19.9}, {"order": "spins opposed in none of the Mn–Mn pairs at 4.07 Å and 2/3 at 5.03 Å", "energy_meV_per_magnetic_atom": 46}, {"order": "spins opposed in all of the Mn–Mn pairs at 4.07 Å and none at 5.03 Å", "energy_meV_per_magnetic_atom": 70}]}, "ground_state": {"method": "r²SCAN", "program": "dft", "energy_above_hull_meV_per_atom": 41}, "notes_on_the_results": {"notes": ["By their coarse meshes of k-points, the list's energies can be several meV off.", "The polarisation is averaged over about 0.1 eV, and is negative since it favours the minority spin.", "Another structure of this formula, one from Alexandria in space group P4/mmm, lies 27 meV per atom below the crystal.", "This is the lowest state found from six collinear starts. The list's distances and energies, per Mn or Ni atom, are from rougher runs with fewer k-points, on the structure relaxed from parallel spins. With the two compared states relaxed and with the full k-points, the best other state of short period (spins opposed in none of the pairs at 4.07 Å and 2/3 at 5.03 Å) lies 46 meV per Mn or Ni atom higher. An order that turns over less often, as with two layers up and two down, or unevenly, as with one spin in four, lies closer to parallel spins, at +19.7 meV per Mn or Ni atom with the full k-points, but isn't counted as the best other state. The list leaves out further states, from +73 up."]}}